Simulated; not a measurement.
{"property": "core-level binding energies and their shifts (XPS)", "surface": "Si(100)-(2×1), with one H on each dimer atom", "species": "PCl3 (phosphorus trichloride), after a reaction on the surface. It is split into Cl2P (bonded to the surface's Si) and Cl (bonded to the surface's Si). Within the adsorbate 1 P–Cl bond opened. Within the slab 1 Si–Si bond opened.", "structure_from": "r²SCAN+rVV10 in our DFT code relaxed it, after a search with a learned potential. That search was for the whole adsorbate and met this product on the way, so other products may lie lower, and the barrier to it wasn't calculated. In that functional it lies at -0.98 eV from the clean slab and the free adsorbate.", "series": ["Core levels of the products of the adsorption of the compounds MCl3 on Si(100)-(2×1), with one H on each dimer atom, changing the central atom M", "Core levels of the products of the adsorption of PCl3 on the metals, nitrides and oxides that meet in selective deposition, changing the surface", "Core levels of the products of the adsorption of PCl3 on Si(100), changing how the surface is ended"], "slab": "The slab was cut from the bulk crystal, with 7 atomic layers and an H-capped back. The lowest 2 layers and their H are held. Here its cell has 56 Si, 24 H, P and 3 Cl in all, on 1.18 nm², which makes 0.85 of the added species per nm². This is the flat monohydride, whereas a wafer that was last cleaned in HF is rougher and richer in H.", "definition": "A binding energy is the energy that takes one electron out of that atom's core shell, with the other electrons relaxed and the nuclei held, as in the main line of an X-ray photoelectron spectrum (XPS). It counts from the clean face's vacuum level, with the substrate's own lines held where they are on the clean face, as spectra are aligned in practice. A measured spectrum counts from the sample's Fermi level, and so lies several eV lower, so it's the distances between the lines here, the substrate's included, that compare with one. A shift is this line less the other, so that a positive one is a higher binding energy. Its initial-state part is the change in the depth of the shell's Kohn–Sham level without a hole, and its final-state part is the rest, which is negative where the hole is better screened. Satellites, multiplets and vibrations are left out.", "method": "Plane-wave PAW DFT in VASP 6.6.1, in r²SCAN, HSE06 and PBEsol, all on that one structure, with a cutoff of 450 eV, real-space projectors, Gaussian smearing of 0.05 eV, a shifted 2×2 mesh, and the Coulomb kernel cut off across the vacuum. The PAW files are Si_GW, H, P_GW and Cl_GW. Each energy is the difference of two self-consistent total energies, with and without the hole (ΔSCF). The hole is spherical and has no spin, and the rest of the core is frozen. The runs have no spin. The electron leaves the slab. Our own classical correction turns the thin slab, with a hole in every cell, into a thick solid with one hole. It treats the hole as a charge in a layered dielectric (after Komsa and Pasquarello, Phys. Rev. Lett. 110, 095505, 2013), whose permittivity is the slab's own answer to a field in r²SCAN. With a hole the bands' fillings are held, with few or no empty bands, so VASP's warnings of too few bands and of their order are expected. The energy is minimised until a step gains under 3 meV, or for at most 16 steps (twice, if those still gain over 30), in PBEsol from the ground state's orbitals, and then in each other functional from the last one's. That aims at the state which grows out of the ground state, though where the hole pulls an empty level down, electrons can drift into it. HSE06 took one point of that mesh, plus r²SCAN's change from there to the whole mesh. Charges are Bader's, from critic2, and count the hole's own. They're only a rough guide to a shift, since a hole makes its atom's basin swell, and the border between two atoms of one element moves easily. So a species' gain of Bader electrons overstates what the hole draws from the slab, most of all where its atom is bonded to the surface. A bond here is a distance within about 0.4 Å of the sum of two covalent radii.", "scale": "The calculation gives only differences, so each functional is made to match one measured line of each element, which no shift depends on: P 2p3/2 at 137.04 eV in PH3 gas (our estimate from the 136.87 eV of Perry et al., 1974, on a later calibration); Cl 2p3/2 at 207.39 eV in HCl gas (as given by Beach, 1985); Si 2p3/2 at 107.1 eV in SiH4 gas (our estimate from the 107.3 eV that Ozaki et al., 2016 give for Si 2p, which we take for the doublet's centre).", "known_errors": "Our lab check was on bare and ended faces of Si, Ge, diamond and SiC, small organic molecules on Si and Ge, and bare III–V faces. r²SCAN missed 31 measured shifts between two lines of one element in one sample by 0.12 eV on average, or 25% of their mean size (HSE06 by 0.12 eV and PBEsol by 0.14 eV), and by 0.6 at most, and had the right sign in 24 of the 25 of 0.2 eV or more. It missed 6 distances between lines of unlike elements by 0.17 eV on average, or 0.06% (HSE06 by 0.16 eV and PBEsol by 0.24 eV), and by 0.3 at most. In a change of those from one species or surface to another it missed by 0.23 eV, or 25% of the changes' mean size. That met our own marks. It had no case like this one, with such a species on this sort of substrate, so these values' errors may be larger. On the molecules by which we chose the PAW files, r²SCAN's shifts differed on average from those of all-electron PySCF, whose whole core relaxes, by 0.25 eV for P (7%; 6 molecules; 0.10 eV in the final-state part alone), 0.09 eV for Cl (3%; 7 molecules; 0.03 eV in the final-state part alone) and 0.18 eV for Si (7%; 6 molecules; 0.11 eV in the final-state part alone). In tests on a few insulators and semiconductors, a line moved by 0.03 eV on average and 0.16 at most with the holes twice as far apart, at the same coverage (21 holes, in PBEsol); by 0.03 eV on average and 0.10 at most with a thicker slab (9 holes, in PBEsol); by 0.01 eV on average and 0.08 at most with a finer k-mesh (15 holes, in PBEsol); by 0.03 eV on average and 0.13 at most with a cutoff of 600 eV and exact projectors (9 holes, in r²SCAN). No shift of a surface species from a free molecule was checked against measurements, and such a one also has the error of the face's vacuum level. The lines are for this coverage, and include the field of the species in the other cells. In three PBEsol tests outside metals, a quarter of the coverage moved a line by 0.14 to 0.37 eV, or 14 to 27% of the species' change to the vacuum level. A line also depends on its structure: bonds 0.02 Å shorter moved one molecule's Hf 4f by 0.22 eV.", "substrate": {"about": "Its own lines are of a hole on one atom near the clean slab's middle, which is only 4 Å under its outermost atoms, moved by their initial-state shifts to the mean of that element's atoms there.", "binding_energy_eV": {"Si 2p3/2": {"r²SCAN": 103.85, "HSE06": 103.91, "PBEsol": 103.99}}, "standard_deviation_of_those_atoms'_levels_in_r²SCAN_eV": {"Si": 0.17}, "electronic_permittivity_in_the_slab's_middle_in_r²SCAN": 11.2, "change_of_the_vacuum_level_from_the_clean_face's_in_r²SCAN_eV": 0.4}, "lines": [{"line": "P 2p3/2", "atom": "P1", "which_is": "P in Cl2P, bonded to 2 Cl, and to Si of the surface", "atoms_like_it_with_itself": 1, "bond_lengths_ang": {"Cl": [2.08, 2.08], "surface Si": [2.31]}, "height_over_the_clean_face's_outermost_heavy_atom_ang": 2.3, "doubt": "Its energy was slow to settle, probably as electrons drifted into a level that the hole pulls down. So every functional's value may include some or all of that transfer, and a measured line may be split, or lie higher. ", "binding_energy_eV": {"r²SCAN": 136.21, "HSE06": 136.31, "PBEsol": 136.13}, "shifts": [{"from": "free PCl3's P bonded to 3 Cl", "eV": {"r²SCAN": -3.65, "HSE06": -3.68, "PBEsol": -3.6}, "initial-state_part_in_r²SCAN_eV": -1.44, "final-state_part_in_r²SCAN_eV": -2.21}], "in_r²SCAN": {"bader_charge_without_and_with_the_hole_e": [0.57, 0.25], "species'_gain_of_bader_electrons_with_the_hole": 0.44, "correction_for_the_hole's_images_already_included_eV": 2.71}}, {"line": "Cl 2p3/2", "atom": "Cl2", "which_is": "Cl, bonded to Si of the surface", "atoms_like_it_with_itself": 1, "bond_lengths_ang": {"surface Si": [2.07]}, "height_over_the_clean_face's_outermost_heavy_atom_ang": 1.6, "binding_energy_eV": {"r²SCAN": 203.95, "HSE06": 203.91, "PBEsol": 203.9}, "shifts": [{"from": "free PCl3's Cl bonded to P", "eV": {"r²SCAN": -2.44, "HSE06": -2.49, "PBEsol": -2.48}, "initial-state_part_in_r²SCAN_eV": -0.8, "final-state_part_in_r²SCAN_eV": -1.64}], "in_r²SCAN": {"bader_charge_without_and_with_the_hole_e": [-0.76, -0.02], "species'_gain_of_bader_electrons_with_the_hole": 0.19, "correction_for_the_hole's_images_already_included_eV": 2.6}}, {"line": "Cl 2p3/2", "atom": "Cl3", "which_is": "Cl in Cl2P, bonded to P", "atoms_like_it_with_itself": 2, "bond_lengths_ang": {"P": [2.08]}, "height_over_the_clean_face's_outermost_heavy_atom_ang": 2.7, "binding_energy_eV": {"r²SCAN": 204.16, "HSE06": 204.14, "PBEsol": 204.13}, "shifts": [{"from": "free PCl3's Cl bonded to P", "eV": {"r²SCAN": -2.23, "HSE06": -2.26, "PBEsol": -2.25}, "initial-state_part_in_r²SCAN_eV": -0.47, "final-state_part_in_r²SCAN_eV": -1.76}], "in_r²SCAN": {"bader_charge_without_and_with_the_hole_e": [-0.54, 0.08], "species'_gain_of_bader_electrons_with_the_hole": 0.29, "correction_for_the_hole's_images_already_included_eV": 2.82}}, {"line": "Si 2p3/2", "atom": "Si4", "which_is": "surface Si bonded to H and 2 Si, and to Cl of the species", "atoms_like_it_with_itself": 1, "bond_lengths_ang": {"H": [1.49], "Si": [2.34, 2.34], "species Cl": [2.07]}, "height_over_the_clean_face's_outermost_heavy_atom_ang": 0.1, "binding_energy_eV": {"r²SCAN": 105.05, "HSE06": 105.1, "PBEsol": 105.03}, "shifts": [{"from": "the substrate's own line", "eV": {"r²SCAN": 1.2, "HSE06": 1.19, "PBEsol": 1.04}, "initial-state_part_in_r²SCAN_eV": 0.72, "final-state_part_in_r²SCAN_eV": 0.48}], "in_r²SCAN": {"bader_charge_without_and_with_the_hole_e": [1.18, 0.18], "correction_for_the_hole's_images_already_included_eV": 2.43}}, {"line": "Si 2p3/2", "atom": "Si5", "which_is": "surface Si bonded to H and 2 Si, and to P of the species", "atoms_like_it_with_itself": 1, "bond_lengths_ang": {"H": [1.49], "Si": [2.35, 2.35], "species P": [2.31]}, "height_over_the_clean_face's_outermost_heavy_atom_ang": 0.0, "binding_energy_eV": {"r²SCAN": 104.24, "HSE06": 104.33, "PBEsol": 104.31}, "shifts": [{"from": "the substrate's own line", "eV": {"r²SCAN": 0.39, "HSE06": 0.42, "PBEsol": 0.32}, "initial-state_part_in_r²SCAN_eV": 0.12, "final-state_part_in_r²SCAN_eV": 0.27}], "in_r²SCAN": {"bader_charge_without_and_with_the_hole_e": [0.96, -0.37], "correction_for_the_hole's_images_already_included_eV": 2.5}}], "agreement_of_the_functionals": {"shifts_whose_sign_they_agree_on": 5, "shifts_whose_sign_they_disagree_on": 0, "their_mean_span": "0.08 eV, or 4% of the shifts' mean size"}, "clean_face's_top_atoms'_binding_energies_in_r²SCAN_eV": ["Si bonded to H and 3 Si, 0.0 Å deep: 104.12", "Si bonded to 4 Si, 1.2 Å deep: 103.87"], "structure": {"about": "In Å, with z along the outward normal. The atoms with lines are numbered, and the rest of the species and the slab's nearest atoms follow.", "cell_ang": [[10.872, 0.0, 0.0], [0.0, 10.872, 0.0], [0.0, 0.0, 22.0]], "atoms": ["P1 0.00 0.00 0.00", "Cl2 -3.54 3.53 -0.72", "Cl3 2.03 0.24 0.40", "Si4 -2.54 2.53 -2.24", "Si5 0.30 -0.31 -2.27", "Cl -0.26 -2.02 0.41", "H -1.61 1.59 -1.55", "H 1.36 -1.37 -2.21", "Si -1.27 4.02 -3.52", "Si -4.03 1.27 -3.52", "Si -1.40 -1.37 -3.49", "Si 1.37 1.40 -3.49", "H -5.60 5.59 -0.88", "H -2.90 -2.65 -0.87", "H 2.64 2.89 -0.87", "H 2.88 -2.89 -0.91", "Si 0.00 -2.78 -4.78", "Si 2.78 -0.01 -4.78"]}, "run_times": ["the ground state of a slab in VASP, in PBEsol and then r²SCAN, with its answer to a field (84 atoms): 332 s on 16 vCPUs (AMD EPYC).", "the ground state of a slab in VASP, in PBEsol and then r²SCAN and then HSE06 (84 atoms): 535 s on 16 vCPUs (AMD EPYC).", "a core hole of a slab in VASP, in PBEsol and then r²SCAN, 5 runs (84 atoms): 223 to 339 s each on 16 vCPUs (AMD EPYC).", "a core hole of a slab in VASP, in PBEsol and then r²SCAN and then HSE06, 5 runs (84 atoms): 250 to 452 s each on 16 vCPUs (AMD EPYC, Intel Xeon)."]}